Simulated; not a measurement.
{"formula": "ZnAlON", "space_group": "Pmc2_1", "property": "refractive index and optical absorption", "method": {"name": "r²SCAN by independent particles, moved to HSE06's gap, without excitons, local fields, phonons or spin–orbit coupling", "program": "dft", "known_error": "In our tests on 54 crystals with direct gaps over 1.2 eV, it missed the refractive index measured below the gap by 3% on average, while Abbe numbers were about a quarter too high, and absorption near the edge was often only half the measured."}, "notes": ["The onsets share the error of HSE06's gap. In our tests on 150 semiconductors to which it gave 1 to 4 eV, HSE06 missed the measured gap by 0.3 eV on average, and was up to about 1 eV too narrow in ionic ones.", "The remaining notes are on the crystal's structure and ground state.", "The gap of an oxide of Zn, Cd, In or tetravalent Sn in r²SCAN is often half the real one."], "values": {"refractive_index_at_long_wavelengths": 1.98, "electronic_permittivity": 3.9, "refractive_index_at_589_nm": 2.03, "refractive_index_at_589_nm_by_polarisation": {"along a": 2.02, "along b": 2.03, "along c": 2.03}, "birefringence_at_long_wavelengths": 0.021, "birefringence_at_589_nm": 0.012, "abbe_number": null, "onset_of_direct_absorption_at_1_per_μm_eV": 2.88, "onset_above_band_gap_eV": 0.37, "onset_of_direct_absorption_at_10_per_μm_eV": 4.6, "direct_absorption_at_589_nm_per_μm": 0, "efficiency_of_an_ideal_solar_cell_0.5_μm_thick_by_direct_absorption_percent": 4.9}, "structure": {"cell": {"a": 3.161, "b": 5.446, "c": 5.157}, "sites": [["Zn", "2a", 0, 0.1806, 0], ["Al", "2b", 0.5, 0.3437, 0.4848], ["O", "2a", 0, 0.1888, 0.5871], ["N", "2b", 0.5, 0.347, 0.1282]], "relaxed_in": "r²SCAN", "starting_structure": "a calculated one from the Open Quantum Materials Database"}, "ground_state": {"method": "r²SCAN", "program": "dft", "energy_above_hull_meV_per_atom": 59, "magnetic_order": "none"}, "notes_on_the_results": {"notes": ["Every transition is moved up by 0.91 eV, which makes the least direct gap 2.51 eV, as in HSE06. That is also its band gap.", "The transition across r²SCAN's least direct gap, at Γ, is forbidden or nearly so: its Kane energy 2|p|²/m is under 0.01 eV. The first transition at that point whose mean Kane energy is 1 eV or more lies 0.27 eV higher.", "Direct absorption that is under 1 per μm, but can still matter in a thick piece, begins at the least direct gap of 2.51 eV.", "Some polarisation reaches 1 per μm at 2.79 eV, and at 3.92 eV all of them do, a spread of 1.13 eV. By axis, it is first reached at 2.79 eV along a, 3.92 eV along b and 3.72 eV along c.", "Up to 10 eV, the mean ε₂, smoothed by 0.1 eV, has peaks of 3.6 at 7.5 eV and 4.5 at 8.6 eV.", "The mean index rises by 0.0475 from 656 to 486 nm, for an Abbe number of 21.6, which doesn't count, since the crystal absorbs at or near those wavelengths.", "Sunlight (AM1.5G) offers 6.1 mA/cm² above the band gap of 2.51 eV, of which a film 500 nm thick on a mirror, with no reflection at its front, absorbs 2.5. With only the radiative loss of a perfect absorber with that gap, a film's efficiency would be 4.9%.", "The remaining notes are on the crystal's structure and ground state.", "The crystal lies 59 meV per atom above another structure of this formula, one from OQMD in space group Pmc2_1 too but with its atoms arranged differently."]}, "run_times": {"this_property": ["HSE06 single point with band energies (8 atoms, 108 k-points, bands at 3 k-points): 12 s on 16 vCPUs (AMD EPYC).", "r²SCAN single point with independent-particle optics, 2 runs (8 atoms, 180 k-points): 9 s (1 k-point for the optics, 12 empty bands) and 1.8 min (22 empty bands, k·p interpolation between the k-points) on 4 vCPUs (AMD EPYC).", "Together these used 11 vCPU-minutes."]}}